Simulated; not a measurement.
{"formula": "K2ZnO2", "space_group": "Ibam", "property": "electronic permittivity and Born charges", "method": {"name": "HSE06 perturbation theory, with the ions held, on the structure from r²SCAN", "program": "dft", "known_error": "In our tests of HSE06 on 19 crystals without moments, the electronic permittivity was typically 2% from the measured one, and at worst 35% too low."}, "notes": ["The indices and the reflectance, at normal incidence, hold well below the gap and above the vibrations, and the polarisability is by Clausius and Mossotti's relation. A single permittivity is a mean over directions, and the single index and the reflectance follow from the mean electronic permittivity. The principal indices are listed lowest first, and the birefringence is their spread.", "Tensors have x along a and y in the plane of a and b, and a Born tensor is that of the atom at its site's listed position, with a row for each direction of the field.", "The structure's stability wasn't tested in HSE06.", "The remaining notes are on the crystal's structure and ground state.", "The gap in r²SCAN is typically 20 to 30% too narrow, by our tests."], "values": {"electronic_permittivity": 2.91, "refractive_index": 1.7, "principal_refractive_indices": [1.662, 1.691, 1.761], "birefringence": 0.099, "reflectance_below_the_gap": 0.068, "electronic_polarisability_Å3_per_formula_unit": 7.74, "electronic_permittivity_tensor": [[2.86, 0, 0], [0, 2.76, 0], [0, 0, 3.1]], "born_charges_e": [{"site": "K", "mean": 1.15, "tensor": [[1.16, 0.11, 0], [0.05, 1.21, 0], [0, 0, 1.07]]}, {"site": "Zn", "mean": 1.72, "tensor": [[1.49, 0, 0], [0, 1.34, 0], [0, 0, 2.34]]}, {"site": "O", "mean": -2.01, "tensor": [[-1.91, -0.36, 0], [-0.36, -1.88, 0], [0, 0, -2.23]]}]}, "structure": {"cell": {"a": 5.952, "b": 10.438, "c": 5.373}, "sites": [["K", "8j", 0.1372, 0.3475, 0], ["Zn", "4a", 0, 0, 0.25], ["O", "8j", 0.1854, 0.0957, 0]], "relaxed_in": "r²SCAN", "starting_structure": "a calculated one from the Materials Project"}, "ground_state": {"method": "r²SCAN", "program": "dft", "energy_above_hull_meV_per_atom": 0, "magnetic_order": "none"}, "run_times": {"this_property": ["HSE06 single point (10 atoms, 32 k-points): 8 s on 16 vCPUs (AMD EPYC).", "HSE06 DFPT permittivity and Born charges with their ground state (10 atoms, 32 k-points): 9.8 min on 16 vCPUs (Intel Xeon).", "Together these used 2.7 vCPU-hours."]}}